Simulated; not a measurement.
{"material": "amorphous Y₀.₆Si₀.₄O₁.₇ on 4H-SiC", "family": "amorphous insulators on GaN and silicon carbide", "design": {"channel": "4H-SiC", "host": "Y", "guest": "Si", "share": 0.4, "nitrogen": 0}, "what": "one periodic stack of amorphous Y₀.₆Si₀.₄O₁.₇ and 4H-SiC(0001), with two interfaces", "formula": "Y22C120H24O75Si135", "method": "Quenched from the melt with the learned potential PET-MAD, and partly relaxed in r²SCAN with the channel's inner planes held. The barriers use this stack's line-up, HSE06 edges for the channel, and dielectric-dependent PBE0 edges for the vibrating glass. The channel is two mirrored halves, whose backs are capped with hydrogen and face each other across a gap.", "check_against_measurements": {"summary": "Barriers for holes were compared with 18 photoemission values from three groups, mostly of simple oxides on GaN. A change of insulator within one group's values was 0.63 eV off, against 1.03 eV for predicting no change, but among the metal oxides alone it was hardly better than predicting no change. Barriers for electrons failed the same check (1.6 eV off, no better than no change), and oxynitrides, the interface's own dipole and the other properties are unchecked.", "properties": {"barrier for holes": {"bar": "missed, with an error in a change of 0.63 eV, where 0.5 was allowed and predicting no change gives 1.03", "least_change_taken_as_resolved": "0.65 eV"}}, "failed": {"barrier for electrons": "an error in a change of 1.63 eV, against a bar of 0.50 and 1.60 for predicting no change"}}, "known_limit": "Against 12 measured cases on GaN and SiC, ten of this method's conduction edges were within about 0.8 eV, as often high as low. MgO's was about 3 eV too low, and that of an oxide of Al and Ti 1.5 eV too high. So a change in the barrier for electrons between insulators was no better than predicting none.", "caveats": ["By our own rule, a cell is partly crystallised if its cations' strongest Bragg peak is over half a perfect crystal's. Glassy ones have 0.15 to 0.4 of it, and some lie between.", "The hybrid's gaps of these glasses can miss those of real films by about 2 eV either way. Silica's is 9.9 eV against a measured 8.9 (Afanas'ev and Stesmans, 2000), and MgO's barriers on GaN are 2.3 eV for holes and 0.1 for electrons, against a measured 1.2 and 2.8 (Supardan and colleagues, 2019)."], "quench_ps": 13.8, "partly_crystallised": false, "strongest_bragg_peak_of_the_cations": 0.263, "barriers_ev": {"electrons": 1.829, "holes": 1.941}, "r2scan_gap_at_one_k_point_ev": 2.021, "largest_force_left_ev_angstrom": 0.067, "structure_from_learned_potential": {"lattice_angstrom": [[9.228, 5.328, 0.0], [-9.228, 5.328, 0.0], [0.0, 0.0, 45.283]], "sites_fractional": [["Si", 0.0013, 0.501, 0.6056], ["Si", 0.166, 0.8324, 0.607], ["Si", 0.0006, 0.0025, 0.6048], ["Si", 0.168, 0.3362, 0.6024], ["Si", 0.3309, 0.6646, 0.6073], ["Si", 0.337, 0.1676, 0.6041], ["Si", 0.4984, 0.4995, 0.6026], ["Si", 0.6677, 0.8313, 0.6048], ["Si", 0.501, 0.003, 0.6054], ["Si", 0.6682, 0.3344, 0.6041], ["Si", 0.829, 0.6628, 0.6031], ["Si", 0.8367, 0.1684, 0.604], ["C", 0.1671, 0.6679, 0.592], ["C", 0.3322, 0.9981, 0.5914], ["C", 0.1689, 0.1672, 0.5911], ["C", 0.3333, 0.5014, 0.5906], ["C", 0.5003, 0.8338, 0.5934], ["C", 0.5018, 0.3343, 0.5903], ["C", 0.6656, 0.6666, 0.5895], ["C", 0.8327, 0.9989, 0.5911], ["C", 0.669, 0.1677, 0.5913], ["C", 0.8343, 0.4995, 0.5911], ["C", 0.9987, 0.8332, 0.5928], ["C", 0.0007, 0.3352, 0.5902], ["Si", 0.167, 0.6672, 0.5501], ["Si", 0.3328, 0.9989, 0.5497], ["Si", 0.1671, 0.1666, 0.5492], ["Si", 0.333, 0.5005, 0.5491], ["Si", 0.4997, 0.8334, 0.5503], ["Si", 0.5003, 0.3334, 0.5489], ["Si", 0.6665, 0.6669, 0.5486], ["Si", 0.8329, 0.9995, 0.5493], ["Si", 0.6671, 0.1668, 0.5494], ["Si", 0.8335, 0.4996, 0.5493], ["Si", 0.0001, 0.8335, 0.5499], ["Si", 1.0, 0.3341, 0.549], ["C", 0.1667, 0.5, 0.5358], ["C", 0.3333, 0.8333, 0.5358], ["C", 0.1667, 1.0, 0.5358], ["C", 0.3333, 0.3333, 0.5358], ["C", 0.5, 0.6667, 0.5358], ["C", 0.5, 0.1667, 0.5358], ["C", 0.6667, 0.5, 0.5358], ["C", 0.8333, 0.8333, 0.5358], ["C", 0.6667, 1.0, 0.5358], ["C", 0.8333, 0.3333, 0.5358], ["C", 0.0, 0.6667, 0.5358], ["C", 0.0, 0.1667, 0.5358], ["Si", 0.1667, 0.5, 0.494], ["Si", 0.3333, 0.8333, 0.494], ["Si", 0.1667, 1.0, 0.494], ["Si", 0.3333, 0.3333, 0.494], ["Si", 0.5, 0.6667, 0.494], ["Si", 0.5, 0.1667, 0.494], ["Si", 0.6667, 0.5, 0.494], ["Si", 0.8333, 0.8333, 0.494], ["Si", 0.6667, 1.0, 0.494], ["Si", 0.8333, 0.3333, 0.494], ["Si", 0.0, 0.6667, 0.494], ["Si", 0.0, 0.1667, 0.494], ["C", 0.1667, 0.6667, 0.48], ["C", 0.3333, 0.0, 0.48], ["C", 0.1667, 0.1667, 0.48], ["C", 0.3333, 0.5, 0.48], ["C", 0.5, 0.8333, 0.48], ["C", 0.5, 0.3333, 0.48], ["C", 0.6667, 0.6667, 0.48], ["C", 0.8333, 0.0, 0.48], ["C", 0.6667, 0.1667, 0.48], ["C", 0.8333, 0.5, 0.48], ["C", 0.0, 0.8333, 0.48], ["C", 0.0, 0.3333, 0.48], ["Si", 0.1667, 0.6667, 0.4384], ["Si", 0.3333, 0.0, 0.4384], ["Si", 0.1667, 0.1667, 0.4384], ["Si", 0.3333, 0.5, 0.4384], ["Si", 0.5, 0.8333, 0.4384], ["Si", 0.5, 0.3333, 0.4384], ["Si", 0.6667, 0.6667, 0.4384], ["Si", 0.8333, 0.0, 0.4384], ["Si", 0.6667, 0.1667, 0.4384], ["Si", 0.8333, 0.5, 0.4384], ["Si", 0.0, 0.8333, 0.4384], ["Si", 0.0, 0.3333, 0.4384], ["C", 1.0, 0.5, 0.4246], ["C", 0.1667, 0.8333, 0.4246], ["C", 0.0, 0.0, 0.4246], ["C", 0.1667, 0.3333, 0.4246], ["C", 0.3333, 0.6667, 0.4246], ["C", 0.3333, 0.1667, 0.4246], ["C", 0.5, 0.5, 0.4246], ["C", 0.6667, 0.8333, 0.4246], ["C", 0.5, 1.0, 0.4246], ["C", 0.6667, 0.3333, 0.4246], ["C", 0.8333, 0.6667, 0.4246], ["C", 0.8333, 0.1667, 0.4246], ["Si", 1.0, 0.5, 0.3828], ["Si", 0.1667, 0.8333, 0.3828], ["Si", 0.0, 0.0, 0.3828], ["Si", 0.1667, 0.3333, 0.3828], ["Si", 0.3333, 0.6667, 0.3828], ["Si", 0.3333, 0.1667, 0.3828], ["Si", 0.5, 0.5, 0.3828], ["Si", 0.6667, 0.8333, 0.3828], ["Si", 0.5, 1.0, 0.3828], ["Si", 0.6667, 0.3333, 0.3828], ["Si", 0.8333, 0.6667, 0.3828], ["Si", 0.8333, 0.1667, 0.3828], ["C", 0.1667, 0.6667, 0.3688], ["C", 0.3333, 0.0, 0.3688], ["C", 0.1667, 0.1667, 0.3688], ["C", 0.3333, 0.5, 0.3688], ["C", 0.5, 0.8333, 0.3688], ["C", 0.5, 0.3333, 0.3688], ["C", 0.6667, 0.6667, 0.3688], ["C", 0.8333, 0.0, 0.3688], ["C", 0.6667, 0.1667, 0.3688], ["C", 0.8333, 0.5, 0.3688], ["C", 0.0, 0.8333, 0.3688], ["C", 0.0, 0.3333, 0.3688], ["H", 0.1667, 0.6667, 0.3452], ["H", 0.3333, 0.0, 0.3452], ["H", 0.1667, 0.1667, 0.3452], ["H", 0.3333, 0.5, 0.3452], ["H", 0.5, 0.8333, 0.3452], ["H", 0.5, 0.3333, 0.3452], ["H", 0.6667, 0.6667, 0.3452], ["H", 0.8333, 0.0, 0.3452], ["H", 0.6667, 0.1667, 0.3452], ["H", 0.8333, 0.5, 0.3452], ["H", 0.0, 0.8333, 0.3452], ["H", 0.0, 0.3333, 0.3452], ["Si", 0.9969, 0.4974, 0.9983], ["Si", 0.1648, 0.8341, 0.0026], ["Si", 0.9967, 0.9996, 0.9992], ["Si", 0.1686, 0.3369, 0.999], ["Si", 0.3326, 0.6707, 0.9978], ["Si", 0.3281, 0.1662, 0.0023], ["Si", 0.5005, 0.5018, 0.9985], ["Si", 0.6631, 0.8371, 0.9991], ["Si", 0.5006, 0.0043, 0.0032], ["Si", 0.661, 0.3389, 0.999], ["Si", 0.8388, 0.6693, 0.9987], ["Si", 0.8338, 0.1674, 0.9993], ["C", 0.1644, 0.6657, 0.013], ["C", 0.3319, 0.0015, 0.0157], ["C", 0.1632, 0.1678, 0.0137], ["C", 0.3353, 0.5051, 0.0126], ["C", 0.4973, 0.8349, 0.0139], ["C", 0.4958, 0.3343, 0.0138], ["C", 0.668, 0.6692, 0.0121], ["C", 0.8311, 1.0, 0.0137], ["C", 0.6672, 0.1728, 0.0134], ["C", 0.8314, 0.4995, 0.0131], ["C", 0.0002, 0.8358, 0.0144], ["C", 0.0011, 0.3347, 0.0132], ["Si", 0.1661, 0.6657, 0.0553], ["Si", 0.3329, 0.0002, 0.0568], ["Si", 0.1656, 0.1669, 0.0556], ["Si", 0.3339, 0.5012, 0.0549], ["Si", 0.4995, 0.8329, 0.0557], ["Si", 0.4996, 0.334, 0.0557], ["Si", 0.667, 0.6672, 0.0547], ["Si", 0.833, 0.9998, 0.0553], ["Si", 0.6674, 0.1685, 0.0555], ["Si", 0.833, 0.4997, 0.0551], ["Si", 0.9995, 0.8336, 0.0558], ["Si", 0.0003, 0.3336, 0.0551], ["C", 0.1667, 0.5, 0.0694], ["C", 0.3333, 0.8333, 0.0694], ["C", 0.1667, 1.0, 0.0694], ["C", 0.3333, 0.3333, 0.0694], ["C", 0.5, 0.6667, 0.0694], ["C", 0.5, 0.1667, 0.0694], ["C", 0.6667, 0.5, 0.0694], ["C", 0.8333, 0.8333, 0.0694], ["C", 0.6667, 1.0, 0.0694], ["C", 0.8333, 0.3333, 0.0694], ["C", 0.0, 0.6667, 0.0694], ["C", 0.0, 0.1667, 0.0694], ["Si", 0.1667, 0.5, 0.1112], ["Si", 0.3333, 0.8333, 0.1112], ["Si", 0.1667, 1.0, 0.1112], ["Si", 0.3333, 0.3333, 0.1112], ["Si", 0.5, 0.6667, 0.1112], ["Si", 0.5, 0.1667, 0.1112], ["Si", 0.6667, 0.5, 0.1112], ["Si", 0.8333, 0.8333, 0.1112], ["Si", 0.6667, 1.0, 0.1112], ["Si", 0.8333, 0.3333, 0.1112], ["Si", 0.0, 0.6667, 0.1112], ["Si", 0.0, 0.1667, 0.1112], ["C", 0.1667, 0.6667, 0.1251], ["C", 0.3333, 0.0, 0.1251], ["C", 0.1667, 0.1667, 0.1251], ["C", 0.3333, 0.5, 0.1251], ["C", 0.5, 0.8333, 0.1251], ["C", 0.5, 0.3333, 0.1251], ["C", 0.6667, 0.6667, 0.1251], ["C", 0.8333, 0.0, 0.1251], ["C", 0.6667, 0.1667, 0.1251], ["C", 0.8333, 0.5, 0.1251], ["C", 0.0, 0.8333, 0.1251], ["C", 0.0, 0.3333, 0.1251], ["Si", 0.1667, 0.6667, 0.1668], ["Si", 0.3333, 0.0, 0.1668], ["Si", 0.1667, 0.1667, 0.1668], ["Si", 0.3333, 0.5, 0.1668], ["Si", 0.5, 0.8333, 0.1668], ["Si", 0.5, 0.3333, 0.1668], ["Si", 0.6667, 0.6667, 0.1668], ["Si", 0.8333, 0.0, 0.1668], ["Si", 0.6667, 0.1667, 0.1668], ["Si", 0.8333, 0.5, 0.1668], ["Si", 0.0, 0.8333, 0.1668], ["Si", 0.0, 0.3333, 0.1668], ["C", 1.0, 0.5, 0.1806], ["C", 0.1667, 0.8333, 0.1806], ["C", 0.0, 0.0, 0.1806], ["C", 0.1667, 0.3333, 0.1806], ["C", 0.3333, 0.6667, 0.1806], ["C", 0.3333, 0.1667, 0.1806], ["C", 0.5, 0.5, 0.1806], ["C", 0.6667, 0.8333, 0.1806], ["C", 0.5, 1.0, 0.1806], ["C", 0.6667, 0.3333, 0.1806], ["C", 0.8333, 0.6667, 0.1806], ["C", 0.8333, 0.1667, 0.1806], ["Si", 1.0, 0.5, 0.2224], ["Si", 0.1667, 0.8333, 0.2224], ["Si", 0.0, 0.0, 0.2224], ["Si", 0.1667, 0.3333, 0.2224], ["Si", 0.3333, 0.6667, 0.2224], ["Si", 0.3333, 0.1667, 0.2224], ["Si", 0.5, 0.5, 0.2224], ["Si", 0.6667, 0.8333, 0.2224], ["Si", 0.5, 1.0, 0.2224], ["Si", 0.6667, 0.3333, 0.2224], ["Si", 0.8333, 0.6667, 0.2224], ["Si", 0.8333, 0.1667, 0.2224], ["C", 0.1667, 0.6667, 0.2363], ["C", 0.3333, 0.0, 0.2363], ["C", 0.1667, 0.1667, 0.2363], ["C", 0.3333, 0.5, 0.2363], ["C", 0.5, 0.8333, 0.2363], ["C", 0.5, 0.3333, 0.2363], ["C", 0.6667, 0.6667, 0.2363], ["C", 0.8333, 0.0, 0.2363], ["C", 0.6667, 0.1667, 0.2363], ["C", 0.8333, 0.5, 0.2363], ["C", 0.0, 0.8333, 0.2363], ["C", 0.0, 0.3333, 0.2363], ["H", 0.1667, 0.6667, 0.26], ["H", 0.3333, 0.0, 0.26], ["H", 0.1667, 0.1667, 0.26], ["H", 0.3333, 0.5, 0.26], ["H", 0.5, 0.8333, 0.26], ["H", 0.5, 0.3333, 0.26], ["H", 0.6667, 0.6667, 0.26], ["H", 0.8333, 0.0, 0.26], ["H", 0.6667, 0.1667, 0.26], ["H", 0.8333, 0.5, 0.26], ["H", 0.0, 0.8333, 0.26], ["H", 0.0, 0.3333, 0.26], ["O", 0.1205, 0.8091, 0.7615], ["O", 0.2938, 0.5808, 0.7788], ["Si", 0.7082, 0.9653, 0.8028], ["Si", 0.5064, 0.1771, 0.6546], ["O", 0.547, 0.3208, 0.7978], ["Si", 0.9672, 0.6046, 0.8113], ["O", 0.1829, 0.3391, 0.9631], ["Y", 0.9374, 0.8725, 0.773], ["O", 0.0332, 0.199, 0.6876], ["O", 0.5967, 0.4303, 0.8518], ["O", 0.914, 0.3717, 0.6989], ["Y", 0.1699, 0.502, 0.6754], ["O", 0.9656, 0.2251, 0.8462], ["O", 0.8631, 0.1706, 0.6401], ["O", 0.5662, 0.5145, 0.7423], ["O", 0.8279, 0.1663, 0.9641], ["O", 0.0064, 0.0325, 0.641], ["O", 0.5127, 0.1946, 0.6893], ["O", 0.9347, 0.9876, 0.9066], ["Y", 0.777, 0.0041, 0.8735], ["O", 0.6135, 0.8549, 0.7769], ["O", 0.3944, 0.3242, 0.9195], ["O", 0.7054, 0.1138, 0.7951], ["O", 0.4324, 0.9873, 0.8627], ["O", 0.1328, 0.7466, 0.8165], ["Si", 0.6542, 0.6496, 0.6526], ["O", 0.6306, 0.898, 0.8341], ["Si", 0.3608, 0.1285, 0.7103], ["Si", 0.286, 0.481, 0.8069], ["Y", 0.3268, 0.5092, 0.9291], ["O", 0.1746, 0.0562, 0.8832], ["O", 0.6638, 0.5686, 0.9176], ["O", 0.7947, 0.6391, 0.6395], ["Si", 0.1273, 0.8306, 0.679], ["O", 0.1149, 0.6764, 0.6919], ["O", 0.0272, 0.0395, 0.7399], ["O", 0.4433, 0.4914, 0.8103], ["Y", 0.712, 0.435, 0.7678], ["Y", 0.1066, 0.1234, 0.833], ["O", 0.8625, 0.6789, 0.9635], ["O", 0.4009, 0.1015, 0.7424], ["O", 0.1884, 0.8542, 0.9653], ["Y", 0.0808, 0.4435, 0.872], ["O", 0.6557, 0.626, 0.6873], ["Si", 0.7013, 0.6207, 0.7219], ["Si", 0.3337, 0.0025, 0.9536], ["O", 0.2519, 0.5049, 0.7191], ["O", 0.8542, 0.6505, 0.797], ["Y", 0.796, 0.2963, 0.9326], ["Y", 0.7798, 0.5292, 0.88], ["Si", 0.0106, 0.9199, 0.8846], ["Y", 0.176, 0.2766, 0.739], ["Y", 0.5397, 0.0232, 0.7553], ["O", 0.3203, 0.6456, 0.6423], ["Y", 0.4227, 0.1662, 0.8808], ["Y", 0.8924, 0.9676, 0.7039], ["Si", 0.2062, 0.8852, 0.792], ["O", 0.9645, 0.4963, 0.7846], ["Y", 0.1411, 0.1659, 0.9301], ["O", 0.3651, 0.1769, 0.6399], ["Si", 0.0116, 0.1805, 0.6533], ["O", 0.318, 0.1389, 0.9652], ["O", 0.5079, 0.0346, 0.6412], ["O", 0.8142, 0.5636, 0.7237], ["O", 0.1656, 0.3135, 0.7967], ["O", 0.9248, 0.5141, 0.8418], ["O", 0.9742, 0.7643, 0.8984], ["O", 0.649, 0.842, 0.963], ["O", 0.9344, 0.4767, 0.9023], ["O", 0.9752, 0.2853, 0.7488], ["O", 0.6243, 0.3247, 0.9085], ["Si", 0.5634, 0.4092, 0.9337], ["O", 0.6307, 0.813, 0.9005], ["O", 0.6548, 0.3225, 0.641], ["O", 0.3028, 0.2391, 0.7083], ["O", 0.1449, 0.9926, 0.7999], ["O", 0.1456, 0.3378, 0.9038], ["O", 0.7597, 0.0748, 0.7167], ["O", 0.2561, 0.9743, 0.693], ["O", 0.3469, 0.986, 0.9193], ["O", 0.482, 0.0095, 0.9664], ["O", 0.2472, 0.5455, 0.8356], ["O", 0.152, 0.3266, 0.6391], ["Y", 0.0933, 0.669, 0.9288], ["O", 0.6999, 0.0992, 0.9054], ["Y", 0.8688, 0.5277, 0.6784], ["Y", 0.3873, 0.8187, 0.8365], ["O", 0.6758, 0.8054, 0.6415], ["O", 0.3736, 0.9287, 0.7947], ["O", 0.7199, 0.2651, 0.7435], ["O", 0.3326, 0.6772, 0.9614], ["O", 0.881, 0.0147, 0.8001], ["Y", 0.7872, 0.7949, 0.935], ["Si", 0.485, 0.3713, 0.8246], ["Si", 0.8427, 0.247, 0.7253], ["O", 0.5028, 0.4907, 0.9621], ["O", 0.7577, 0.7819, 0.7345], ["O", 0.9949, 0.9954, 0.9633], ["O", 0.6439, 0.3489, 0.962], ["O", 0.2497, 0.6412, 0.9021], ["O", 0.5098, 0.5149, 0.6388], ["Y", 0.4801, 0.6724, 0.7495], ["O", 0.9671, 0.8056, 0.6845], ["O", 0.9338, 0.9124, 0.8535], ["O", 0.9941, 0.4975, 0.6413], ["Y", 0.1688, 0.6441, 0.7431], ["Y", 0.5265, 0.9005, 0.9249], ["Y", 0.933, 0.2791, 0.7983], ["O", 0.3926, 0.8025, 0.7354], ["O", 0.3395, 0.2409, 0.8398], ["O", 0.993, 0.4943, 0.9622], ["O", 0.1591, 0.833, 0.6428]]}, "structure_after_r2scan": {"lattice_angstrom": [[9.228, 5.328, 0.0], [-9.228, 5.328, 0.0], [0.0, 0.0, 45.283]], "sites_fractional": [["Si", 0.0024, 0.5004, 0.6059], ["Si", 0.1672, 0.8322, 0.6073], ["Si", 0.0013, 0.0021, 0.6051], ["Si", 0.1688, 0.3355, 0.6026], ["Si", 0.3319, 0.6643, 0.6077], ["Si", 0.3377, 0.1673, 0.6046], ["Si", 0.4991, 0.4989, 0.6032], ["Si", 0.6684, 0.8308, 0.6053], ["Si", 0.5016, 0.0025, 0.6058], ["Si", 0.6686, 0.3338, 0.6045], ["Si", 0.83, 0.6625, 0.6037], ["Si", 0.8376, 0.168, 0.6045], ["C", 0.1679, 0.6678, 0.5922], ["C", 0.3327, 0.9978, 0.5916], ["C", 0.1698, 0.1668, 0.5912], ["C", 0.3343, 0.5009, 0.5908], ["C", 0.5012, 0.8336, 0.5937], ["C", 0.5023, 0.334, 0.5905], ["C", 0.6666, 0.6661, 0.5898], ["C", 0.8331, 0.9984, 0.5914], ["C", 0.6698, 0.1673, 0.5915], ["C", 0.835, 0.4993, 0.5915], ["C", 0.9996, 0.8329, 0.5931], ["C", 0.0014, 0.3347, 0.5903], ["Si", 0.1672, 0.6671, 0.5503], ["Si", 0.3328, 0.9988, 0.5499], ["Si", 0.1674, 0.1664, 0.5494], ["Si", 0.3332, 0.5004, 0.5493], ["Si", 0.4998, 0.8334, 0.5505], ["Si", 0.5004, 0.3334, 0.5492], ["Si", 0.6666, 0.6667, 0.5488], ["Si", 0.8328, 0.9993, 0.5496], ["Si", 0.6674, 0.1667, 0.5496], ["Si", 0.8336, 0.4995, 0.5495], ["Si", 0.0001, 0.8333, 0.5501], ["Si", 0.0, 0.334, 0.5492], ["C", 0.1667, 0.5, 0.5358], ["C", 0.3333, 0.8333, 0.5358], ["C", 0.1667, 1.0, 0.5358], ["C", 0.3333, 0.3333, 0.5358], ["C", 0.5, 0.6667, 0.5358], ["C", 0.5, 0.1667, 0.5358], ["C", 0.6667, 0.5, 0.5358], ["C", 0.8333, 0.8333, 0.5358], ["C", 0.6667, 1.0, 0.5358], ["C", 0.8333, 0.3333, 0.5358], ["C", 0.0, 0.6667, 0.5358], ["C", 0.0, 0.1667, 0.5358], ["Si", 0.1667, 0.5, 0.494], ["Si", 0.3333, 0.8333, 0.494], ["Si", 0.1667, 1.0, 0.494], ["Si", 0.3333, 0.3333, 0.494], ["Si", 0.5, 0.6667, 0.494], ["Si", 0.5, 0.1667, 0.494], ["Si", 0.6667, 0.5, 0.494], ["Si", 0.8333, 0.8333, 0.494], ["Si", 0.6667, 1.0, 0.494], ["Si", 0.8333, 0.3333, 0.494], ["Si", 0.0, 0.6667, 0.494], ["Si", 0.0, 0.1667, 0.494], ["C", 0.1667, 0.6667, 0.48], ["C", 0.3333, 0.0, 0.48], ["C", 0.1667, 0.1667, 0.48], ["C", 0.3333, 0.5, 0.48], ["C", 0.5, 0.8333, 0.48], ["C", 0.5, 0.3333, 0.48], ["C", 0.6667, 0.6667, 0.48], ["C", 0.8333, 0.0, 0.48], ["C", 0.6667, 0.1667, 0.48], ["C", 0.8333, 0.5, 0.48], ["C", 0.0, 0.8333, 0.48], ["C", 0.0, 0.3333, 0.48], ["Si", 0.1667, 0.6667, 0.4384], ["Si", 0.3333, 0.0, 0.4384], ["Si", 0.1667, 0.1667, 0.4384], ["Si", 0.3333, 0.5, 0.4384], ["Si", 0.5, 0.8333, 0.4384], ["Si", 0.5, 0.3333, 0.4384], ["Si", 0.6667, 0.6667, 0.4384], ["Si", 0.8333, 0.0, 0.4384], ["Si", 0.6667, 0.1667, 0.4384], ["Si", 0.8333, 0.5, 0.4384], ["Si", 0.0, 0.8333, 0.4384], ["Si", 0.0, 0.3333, 0.4384], ["C", 1.0, 0.5, 0.4246], ["C", 0.1667, 0.8333, 0.4246], ["C", 0.0, 0.0, 0.4246], ["C", 0.1667, 0.3333, 0.4246], ["C", 0.3333, 0.6667, 0.4246], ["C", 0.3333, 0.1667, 0.4246], ["C", 0.5, 0.5, 0.4246], ["C", 0.6667, 0.8333, 0.4246], ["C", 0.5, 1.0, 0.4246], ["C", 0.6667, 0.3333, 0.4246], ["C", 0.8333, 0.6667, 0.4246], ["C", 0.8333, 0.1667, 0.4246], ["Si", 1.0, 0.5, 0.3828], ["Si", 0.1667, 0.8333, 0.3828], ["Si", 0.0, 0.0, 0.3828], ["Si", 0.1667, 0.3333, 0.3828], ["Si", 0.3333, 0.6667, 0.3828], ["Si", 0.3333, 0.1667, 0.3828], ["Si", 0.5, 0.5, 0.3828], ["Si", 0.6667, 0.8333, 0.3828], ["Si", 0.5, 1.0, 0.3828], ["Si", 0.6667, 0.3333, 0.3828], ["Si", 0.8333, 0.6667, 0.3828], ["Si", 0.8333, 0.1667, 0.3828], ["C", 0.1667, 0.6667, 0.3688], ["C", 0.3333, 0.0, 0.3688], ["C", 0.1667, 0.1667, 0.3688], ["C", 0.3333, 0.5, 0.3688], ["C", 0.5, 0.8333, 0.3688], ["C", 0.5, 0.3333, 0.3688], ["C", 0.6667, 0.6667, 0.3688], ["C", 0.8333, 0.0, 0.3688], ["C", 0.6667, 0.1667, 0.3688], ["C", 0.8333, 0.5, 0.3688], ["C", 0.0, 0.8333, 0.3688], ["C", 0.0, 0.3333, 0.3688], ["H", 0.1667, 0.6667, 0.3452], ["H", 0.3333, 0.0, 0.3452], ["H", 0.1667, 0.1667, 0.3452], ["H", 0.3333, 0.5, 0.3452], ["H", 0.5, 0.8333, 0.3452], ["H", 0.5, 0.3333, 0.3452], ["H", 0.6667, 0.6667, 0.3452], ["H", 0.8333, 0.0, 0.3452], ["H", 0.6667, 0.1667, 0.3452], ["H", 0.8333, 0.5, 0.3452], ["H", 0.0, 0.8333, 0.3452], ["H", 0.0, 0.3333, 0.3452], ["Si", 0.9959, 0.4956, 0.9989], ["Si", 0.1636, 0.8315, 0.0031], ["Si", 0.9961, 0.9976, 0.9995], ["Si", 0.1683, 0.3342, 0.9994], ["Si", 0.3307, 0.6672, 0.9981], ["Si", 0.3278, 0.1641, 0.0029], ["Si", 0.5006, 0.4996, 0.9989], ["Si", 0.6622, 0.8339, 0.9992], ["Si", 0.5003, 0.0009, 0.0024], ["Si", 0.661, 0.3365, 0.9995], ["Si", 0.8372, 0.6676, 0.9992], ["Si", 0.8343, 0.1652, 0.9997], ["C", 0.1634, 0.6638, 0.0134], ["C", 0.3323, 0.9993, 0.0156], ["C", 0.1631, 0.1658, 0.0141], ["C", 0.335, 0.5026, 0.0127], ["C", 0.4963, 0.8326, 0.0138], ["C", 0.4955, 0.3322, 0.014], ["C", 0.6669, 0.6668, 0.0126], ["C", 0.8304, 0.9977, 0.0139], ["C", 0.6663, 0.1699, 0.0131], ["C", 0.8307, 0.498, 0.0134], ["C", 0.9997, 0.834, 0.0147], ["C", 0.0012, 0.3331, 0.0135], ["Si", 0.1659, 0.6653, 0.0553], ["Si", 0.3331, 0.9997, 0.0567], ["Si", 0.1654, 0.1665, 0.0556], ["Si", 0.3339, 0.5009, 0.0548], ["Si", 0.4993, 0.8326, 0.0555], ["Si", 0.4994, 0.3336, 0.0557], ["Si", 0.6668, 0.6668, 0.0548], ["Si", 0.8329, 0.9993, 0.0552], ["Si", 0.6671, 0.1678, 0.0553], ["Si", 0.8328, 0.4994, 0.0551], ["Si", 0.9994, 0.8333, 0.0558], ["Si", 0.0004, 0.3334, 0.0551], ["C", 0.1667, 0.5, 0.0694], ["C", 0.3333, 0.8333, 0.0694], ["C", 0.1667, 1.0, 0.0694], ["C", 0.3333, 0.3333, 0.0694], ["C", 0.5, 0.6667, 0.0694], ["C", 0.5, 0.1667, 0.0694], ["C", 0.6667, 0.5, 0.0694], ["C", 0.8333, 0.8333, 0.0694], ["C", 0.6667, 1.0, 0.0694], ["C", 0.8333, 0.3333, 0.0694], ["C", 0.0, 0.6667, 0.0694], ["C", 0.0, 0.1667, 0.0694], ["Si", 0.1667, 0.5, 0.1112], ["Si", 0.3333, 0.8333, 0.1112], ["Si", 0.1667, 1.0, 0.1112], ["Si", 0.3333, 0.3333, 0.1112], ["Si", 0.5, 0.6667, 0.1112], ["Si", 0.5, 0.1667, 0.1112], ["Si", 0.6667, 0.5, 0.1112], ["Si", 0.8333, 0.8333, 0.1112], ["Si", 0.6667, 1.0, 0.1112], ["Si", 0.8333, 0.3333, 0.1112], ["Si", 0.0, 0.6667, 0.1112], ["Si", 0.0, 0.1667, 0.1112], ["C", 0.1667, 0.6667, 0.1251], ["C", 0.3333, 0.0, 0.1251], ["C", 0.1667, 0.1667, 0.1251], ["C", 0.3333, 0.5, 0.1251], ["C", 0.5, 0.8333, 0.1251], ["C", 0.5, 0.3333, 0.1251], ["C", 0.6667, 0.6667, 0.1251], ["C", 0.8333, 0.0, 0.1251], ["C", 0.6667, 0.1667, 0.1251], ["C", 0.8333, 0.5, 0.1251], ["C", 0.0, 0.8333, 0.1251], ["C", 0.0, 0.3333, 0.1251], ["Si", 0.1667, 0.6667, 0.1668], ["Si", 0.3333, 0.0, 0.1668], ["Si", 0.1667, 0.1667, 0.1668], ["Si", 0.3333, 0.5, 0.1668], ["Si", 0.5, 0.8333, 0.1668], ["Si", 0.5, 0.3333, 0.1668], ["Si", 0.6667, 0.6667, 0.1668], ["Si", 0.8333, 0.0, 0.1668], ["Si", 0.6667, 0.1667, 0.1668], ["Si", 0.8333, 0.5, 0.1668], ["Si", 0.0, 0.8333, 0.1668], ["Si", 0.0, 0.3333, 0.1668], ["C", 1.0, 0.5, 0.1806], ["C", 0.1667, 0.8333, 0.1806], ["C", 0.0, 0.0, 0.1806], ["C", 0.1667, 0.3333, 0.1806], ["C", 0.3333, 0.6667, 0.1806], ["C", 0.3333, 0.1667, 0.1806], ["C", 0.5, 0.5, 0.1806], ["C", 0.6667, 0.8333, 0.1806], ["C", 0.5, 1.0, 0.1806], ["C", 0.6667, 0.3333, 0.1806], ["C", 0.8333, 0.6667, 0.1806], ["C", 0.8333, 0.1667, 0.1806], ["Si", 1.0, 0.5, 0.2224], ["Si", 0.1667, 0.8333, 0.2224], ["Si", 0.0, 0.0, 0.2224], ["Si", 0.1667, 0.3333, 0.2224], ["Si", 0.3333, 0.6667, 0.2224], ["Si", 0.3333, 0.1667, 0.2224], ["Si", 0.5, 0.5, 0.2224], ["Si", 0.6667, 0.8333, 0.2224], ["Si", 0.5, 1.0, 0.2224], ["Si", 0.6667, 0.3333, 0.2224], ["Si", 0.8333, 0.6667, 0.2224], ["Si", 0.8333, 0.1667, 0.2224], ["C", 0.1667, 0.6667, 0.2363], ["C", 0.3333, 0.0, 0.2363], ["C", 0.1667, 0.1667, 0.2363], ["C", 0.3333, 0.5, 0.2363], ["C", 0.5, 0.8333, 0.2363], ["C", 0.5, 0.3333, 0.2363], ["C", 0.6667, 0.6667, 0.2363], ["C", 0.8333, 0.0, 0.2363], ["C", 0.6667, 0.1667, 0.2363], ["C", 0.8333, 0.5, 0.2363], ["C", 0.0, 0.8333, 0.2363], ["C", 0.0, 0.3333, 0.2363], ["H", 0.1667, 0.6667, 0.26], ["H", 0.3333, 0.0, 0.26], ["H", 0.1667, 0.1667, 0.26], ["H", 0.3333, 0.5, 0.26], ["H", 0.5, 0.8333, 0.26], ["H", 0.5, 0.3333, 0.26], ["H", 0.6667, 0.6667, 0.26], ["H", 0.8333, 0.0, 0.26], ["H", 0.6667, 0.1667, 0.26], ["H", 0.8333, 0.5, 0.26], ["H", 0.0, 0.8333, 0.26], ["H", 0.0, 0.3333, 0.26], ["O", 0.1277, 0.803, 0.7633], ["O", 0.3097, 0.5688, 0.7785], ["Si", 0.7137, 0.9596, 0.8026], ["Si", 0.5075, 0.176, 0.6549], ["O", 0.5548, 0.3117, 0.7974], ["Si", 0.9747, 0.6, 0.8118], ["O", 0.1847, 0.3347, 0.9635], ["Y", 0.9466, 0.8703, 0.7734], ["O", 0.0394, 0.2016, 0.6877], ["O", 0.5957, 0.3975, 0.8533], ["O", 0.924, 0.3763, 0.7007], ["Y", 0.1757, 0.5011, 0.6755], ["O", 0.9713, 0.2217, 0.847], ["O", 0.8652, 0.1715, 0.6406], ["O", 0.5751, 0.5185, 0.7435], ["O", 0.833, 0.1645, 0.9646], ["O", 0.0077, 0.0322, 0.6414], ["O", 0.515, 0.1919, 0.6897], ["O", 0.9347, 0.9802, 0.9068], ["Y", 0.7781, 0.9977, 0.8736], ["O", 0.6189, 0.8537, 0.7762], ["O", 0.3948, 0.3164, 0.9199], ["O", 0.7123, 0.1102, 0.7967], ["O", 0.4463, 0.9608, 0.8707], ["O", 0.1389, 0.7419, 0.8185], ["Si", 0.6558, 0.65, 0.6531], ["O", 0.634, 0.8894, 0.8337], ["Si", 0.3648, 0.1282, 0.711], ["Si", 0.297, 0.4741, 0.8078], ["Y", 0.3297, 0.5061, 0.9301], ["O", 0.1739, 0.0498, 0.8826], ["O", 0.6647, 0.5607, 0.9175], ["O", 0.7959, 0.6384, 0.6403], ["Si", 0.1318, 0.8296, 0.6793], ["O", 0.12, 0.6765, 0.6923], ["O", 0.0401, 0.0436, 0.7413], ["O", 0.4482, 0.4761, 0.8143], ["Y", 0.7188, 0.4359, 0.768], ["Y", 0.1089, 0.1157, 0.8342], ["O", 0.8573, 0.6771, 0.964], ["O", 0.4041, 0.1023, 0.7433], ["O", 0.1862, 0.849, 0.9659], ["Y", 0.0858, 0.4412, 0.8726], ["O", 0.6546, 0.6281, 0.6881], ["Si", 0.7077, 0.6215, 0.722], ["Si", 0.3295, 0.9984, 0.9542], ["O", 0.2628, 0.51, 0.7191], ["O", 0.8609, 0.6451, 0.7977], ["Y", 0.7973, 0.2897, 0.9333], ["Y", 0.781, 0.5193, 0.8806], ["Si", 0.0101, 0.9121, 0.8847], ["Y", 0.1897, 0.2819, 0.7411], ["Y", 0.5415, 0.0249, 0.7579], ["O", 0.3233, 0.6464, 0.6427], ["Y", 0.4257, 0.1585, 0.8818], ["Y", 0.9069, 0.9728, 0.7049], ["Si", 0.2117, 0.8797, 0.7938], ["O", 0.9789, 0.4968, 0.7849], ["Y", 0.1408, 0.1605, 0.9307], ["O", 0.3661, 0.176, 0.6404], ["Si", 0.0135, 0.1806, 0.6535], ["O", 0.3165, 0.1356, 0.9659], ["O", 0.5084, 0.0332, 0.6417], ["O", 0.8171, 0.5597, 0.7233], ["O", 0.1721, 0.307, 0.7985], ["O", 0.9288, 0.5053, 0.8418], ["O", 0.9763, 0.7573, 0.8984], ["O", 0.6467, 0.8332, 0.9635], ["O", 0.9367, 0.4703, 0.9027], ["O", 0.9881, 0.289, 0.7497], ["O", 0.6231, 0.3151, 0.9096], ["Si", 0.5639, 0.4027, 0.9343], ["O", 0.6251, 0.8061, 0.8996], ["O", 0.6559, 0.3216, 0.6415], ["O", 0.3097, 0.2414, 0.7093], ["O", 0.1468, 0.984, 0.8015], ["O", 0.1477, 0.3356, 0.9046], ["O", 0.7743, 0.0771, 0.7175], ["O", 0.2577, 0.9738, 0.6938], ["O", 0.3321, 0.9837, 0.9197], ["O", 0.4789, 0.0029, 0.9653], ["O", 0.2562, 0.543, 0.8357], ["O", 0.1543, 0.326, 0.6393], ["Y", 0.0942, 0.6636, 0.9295], ["O", 0.7056, 0.0967, 0.9055], ["Y", 0.8749, 0.5261, 0.6783], ["Y", 0.3944, 0.8081, 0.8386], ["O", 0.6766, 0.8049, 0.6419], ["O", 0.3805, 0.9293, 0.798], ["O", 0.7302, 0.2631, 0.7453], ["O", 0.3244, 0.6681, 0.9617], ["O", 0.8863, 0.0088, 0.8006], ["Y", 0.7808, 0.7896, 0.9351], ["Si", 0.4883, 0.351, 0.8252], ["Si", 0.8533, 0.2479, 0.7264], ["O", 0.5038, 0.4874, 0.9623], ["O", 0.7702, 0.7836, 0.7347], ["O", 0.9956, 0.9933, 0.9637], ["O", 0.644, 0.3447, 0.9626], ["O", 0.2542, 0.6412, 0.9021], ["O", 0.5115, 0.5143, 0.6395], ["Y", 0.4853, 0.677, 0.7472], ["O", 0.9717, 0.8044, 0.6853], ["O", 0.9321, 0.904, 0.8537], ["O", 0.9973, 0.4961, 0.6417], ["Y", 0.1671, 0.6343, 0.7438], ["Y", 0.5089, 0.8976, 0.9185], ["Y", 0.9393, 0.2759, 0.7997], ["O", 0.3891, 0.8042, 0.7382], ["O", 0.3432, 0.2161, 0.8394], ["O", 0.9909, 0.4918, 0.9628], ["O", 0.1623, 0.8328, 0.6432]]}, "definitions": "The barrier for holes is the channel's valence edge less the insulator's, and that for electrons is the insulator's conduction edge less the channel's. By our own rule, the glass's valence edge passes over one filled level for every 20 anions, which in oxides usually puts it 0.2 to 0.7 eV under the highest, and with nitrogen can put it further. Its conduction edge passes over up to as many empty levels that are spread over fewer than ten atoms.", "run_times": ["r²SCAN and HSE06 on the channel's crystal (8 atoms): 8 s on 16 vCPUs (Intel Xeon).", "melt, quench and vibrations of the glass with PET-MAD, 6 runs (108 atoms): 786 to 2,354 s each on 4 vCPUs (AMD EPYC, Intel Xeon).", "r²SCAN relaxation of the glass in the DFT code, 6 runs (108 atoms): 112 to 362 s each on 16 vCPUs (AMD EPYC, Intel Xeon).", "levels of the glass in the DFT code, once with HSE06 and twice with dielectric-dependent PBE0, 6 runs (108 atoms): 221 to 355 s each on 16 vCPUs (AMD EPYC, Intel Xeon).", "melt and quench of the insulator on the channel with PET-MAD, 10 runs (280 atoms): 1,145 to 2,139 s each on 16 vCPUs (AMD EPYC, Intel Xeon).", "r²SCAN relaxation of the stack in the DFT code, 10 runs (376 atoms): 181 to 586 s each on 16 vCPUs (AMD EPYC, Intel Xeon)."]}